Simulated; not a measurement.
{"formula": "CsUWO6", "space_group": "Imma", "property": "altermagnetism and spin splitting", "method": {"name": "r²SCAN+U (U = 1 eV on uranium and 3 eV on W)", "program": "dft", "known_error": "Its classing of a given order agreed with a second analysis for all 137 antiferromagnets in our tests, so it is as sure as the calculated order and structure."}, "notes": ["The values leave out spin–orbit coupling.", "The remaining notes are on the crystal's structure and ground state.", "The moments on uranium are the spins alone, without the orbital moment, which opposes the spin and is usually as large or larger. The real moments on uranium, and their order, may be quite different, or they may vanish.", "In our tests on UO₂, CeO₂ and CeF₃, the gap in r²SCAN+U was about 1 to 3 eV too narrow (against the measured gaps in Chen and Kaltsoyannis, J. Phys. Chem. C 126, 11426, 2022; Lukens et al., Chemical Science, 2023; and Itoh et al., Journal of Luminescence, 2009).", "With spin–orbit coupling a gap in r²SCAN+U is usually too narrow, so it needn't be nearer the real one than the gap without.", "r²SCAN+U can choose the wrong magnetic order, or give one to a crystal that really has none."], "caution": "The crystal's structure or ground state is in some doubt; see the notes after the results.", "structure": {"cell": {"a": 7.43, "b": 7.823, "c": 10.841}, "sites": [["Cs", "4e", 0, 0.25, 0.6166], ["U", "4a", 0, 0, 0], ["W", "4c", 0.25, 0.25, 0.25], ["O", "4e", 0, 0.25, 0.295], ["O", "4e", 0, 0.25, 0.9242], ["O", "16j", 0.2052, 0.0768, 0.13]], "relaxed_in": "r²SCAN+U (U = 1 eV on uranium and 3 eV on W)", "starting_structure": "a calculated one from the Alexandria database"}, "values": {"is_altermagnet": false, "largest_spin_moment_within_a_sphere_μB": 0.9, "best_other_order_less_best_altermagnet_meV_per_magnetic_atom": -0.6}, "ground_state": {"method": "r²SCAN+U", "program": "dft", "energy_above_hull_meV_per_atom": 0, "magnetic_order": "antiferromagnetic"}, "notes_on_the_results": {"notes": ["In the calculated order, spins are opposed in all of the U–U pairs at 3.91 Å. The real crystal's pattern can be another.", "It isn't an altermagnet, since a translation takes one spin's atoms to the other's, which makes the two spins' bands the same at every k-point. Of the orders that were searched, the best altermagnet lies 0.6 meV per U higher. That compares the best order of each sort on the structure and k-points of the search's rougher runs, and so leaves out what each gains by relaxing.", "The remaining notes are on the crystal's structure and ground state.", "The ground state's band edges weren't searched for again with spin–orbit coupling, so its gap with that may be too wide."]}}